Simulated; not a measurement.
{"formula": "Rb2BeGeSe4", "space_group": "Fddd", "property": "orbital make-up of the electronic states", "method": {"name": "r²SCAN+rVV10, with Löwdin's projections of the states", "program": "our DFT code", "known_error": "In our tests on 61 crystals, our DFT code and VASP agreed within 0.05 eV on a centre and 1 point on a share nine times in ten, but another choice of orbitals often changes a share by 10 to 60% of itself, and typically moves a centre by 0.1 eV, or by 0.3 for an early metal's d and 0.7 for a metal's p."}, "notes": ["Our DFT code projects the states on free atoms' orbitals, made orthogonal by Löwdin's method, and our own script averages over energy, so counts and shares are approximate.", "A shell's centre is the mean energy of the middle 80% of its filled states, over all its element's atoms, and its marks are the means around their 10% and 90% points. Its count includes its share of the bonds, so a formally empty shell has one too.", "Energies are from the valence-band top, and states are counted down to −17 eV. A shell may have gaps between its marks, so its centre is a mean and needn't be a level. Weight in a distant band can pull a mark far out, and the centre too.", "The shares of the highest filled and the lowest empty state are means over any states that are degenerate with them. Those within 0.3 eV can differ, since a flatter band nearby can outweigh that state.", "The rest of the states lies in shells that aren't named, such as most elements' outer s, or in no orbital, as between the atoms. Most metals' empty p shells aren't projected on, so their neighbours' counts and shares take in part of that weight.", "These states are calculated without spin–orbit coupling, which would split Rb 4p and Se 4p.", "The remaining notes are on the crystal's structure and ground state.", "The gap in r²SCAN+rVV10 is typically 20 to 30% too narrow, by our tests."], "values": {"filled_shells": {"Rb 4p": {"electrons_per_atom": 6.0, "centre_eV": -10.76, "lower_mark_eV": -10.9, "upper_mark_eV": -10.7}, "Ge 4s": {"electrons_per_atom": 1.2, "centre_eV": -9.29, "lower_mark_eV": -13.8, "upper_mark_eV": -7.1}, "Ge 4p": {"electrons_per_atom": 2.2, "centre_eV": null, "lower_mark_eV": null, "upper_mark_eV": -2.7}, "Se 4p": {"electrons_per_atom": 4.7, "centre_eV": -1.85, "lower_mark_eV": -4.5, "upper_mark_eV": -0.4}}, "shares_within_0.3_eV_of_the_valence_band_top_percent": {"Se 4p": 97, "the rest": 3}, "shares_within_0.3_eV_of_the_conduction_band_bottom_percent": {"Se 4p": 44, "Ge 4s": 33, "the rest": 22}, "shares_of_the_highest_filled_state_percent": {"Se 4p": 98, "the rest": 1}, "shares_of_the_lowest_empty_state_percent": {"Se 4p": 42, "Ge 4s": 33, "the rest": 24}}, "structure": {"origin_choice": 2, "cell": {"a": 5.843, "b": 13.455, "c": 24.11}, "sites": [["Rb", "16g", 0.125, 0.125, 0.3056], ["Be", "8a", 0.125, 0.125, 0.125], ["Ge", "8b", 0.125, 0.125, 0.625], ["Se", "32h", 0.1157, 0.2812, 0.4275]], "relaxed_in": "r²SCAN+rVV10", "starting_structure": "a calculated one from the Alexandria database"}, "ground_state": {"method": "r²SCAN+rVV10", "program": "our DFT code", "energy_above_hull_meV_per_atom": 29, "magnetic_order": "none"}, "notes_on_the_results": {"notes": ["Part of Ge 4p lies far down, among the s bands, which pull its lower mark down to −12.4 eV, and can pull its centre too, which comes out at −5.50 eV, so neither is given as a value.", "The highest energy at which Rb 4p holds most of the states is −10.59 eV, and the next band begins 3.10 eV above that."]}, "run_times": {"this_property": ["Our DFT code, r²SCAN+rVV10 single point with density of states (16 atoms, 5×5×5 k-mesh, 11×11×11 k-mesh for the density of states): 2.1 min on 16 vCPUs (Intel Xeon)."]}}